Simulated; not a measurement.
{"formula": "MnCr2V3(PO4)6", "space_group": "P1", "property": "electric field gradients and quadrupole couplings", "method": {"name": "r²SCAN+U (U = 1.7 eV on Mn, 1 eV on Cr and 1 eV on V)", "program": "dft", "known_error": "In our tests on 74 crystals, none a known magnet or with a U, 83 quadrupole couplings lay typically 10% from the measured ones, but small ones can be far off, and in four salts with nearly degenerate d orbitals Fe's Mössbauer splittings were mostly 1.6 to 3 times too large."}, "notes": ["The gradients are for atoms at rest. Vzz is the tensor's principal value of largest size. A coupling is the size of eQVzz/h, for the isotope's tabulated quadrupole moment Q (Stone, IAEA, INDC(NDS)-0833, 2021). A site's number counts its element's sites in the structure's order.", "The gradients are those of the magnetic state, whose order, uneven filling of the orbitals or slight distortion can give a site a gradient or an asymmetry that the structure's symmetry forbids. Where it makes a site's atoms differ, the largest is given. An NQR line leaves out the hyperfine field of that order, which would split it.", "The remaining notes are on the crystal's structure and ground state.", "In our tests on oxides, the gap in r²SCAN with a U missed measured ones by 0.5 eV on average, and was about as often too wide as too narrow.", "r²SCAN+U can choose the wrong magnetic order, or give one to a crystal that really has none.", "With a U, an order of the d orbitals can distort a crystal far more than it really does."], "caution": "Some of these results are doubtful; see the notes after them.", "structure": {"cell": {"a": 8.283, "b": 8.286, "c": 8.292, "alpha": 62.56, "beta": 62.38, "gamma": 62.4}, "sites": [["Mn", "1a", 0, 0, 0], ["Cr", "1a", 0.1482, 0.1469, 0.1483], ["Cr", "1a", 0.6474, 0.6439, 0.6484], ["V", "1a", 0.289, 0.2908, 0.2889], ["V", "1a", 0.5018, 0.4995, 0.5042], ["V", "1a", 0.7902, 0.7883, 0.7953], ["P", "1a", 0.101, 0.6937, 0.4006], ["P", "1a", 0.2004, 0.5954, 0.8989], ["P", "1a", 0.4005, 0.0994, 0.6957], ["P", "1a", 0.5979, 0.897, 0.2041], ["P", "1a", 0.6934, 0.3972, 0.1018], ["P", "1a", 0.9001, 0.2003, 0.5985], ["O", "1a", 0.0404, 0.6447, 0.8273], ["O", "1a", 0.0519, 0.2143, 0.3924], ["O", "1a", 0.0984, 0.8937, 0.2547], ["O", "1a", 0.1434, 0.5395, 0.3248], ["O", "1a", 0.1806, 0.7415, 0.9692], ["O", "1a", 0.2128, 0.3907, 0.0489], ["O", "1a", 0.2538, 0.0967, 0.8964], ["O", "1a", 0.2578, 0.6347, 0.4864], ["O", "1a", 0.3302, 0.139, 0.5404], ["O", "1a", 0.3933, 0.0491, 0.2137], ["O", "1a", 0.4054, 0.5711, 0.7397], ["O", "1a", 0.4862, 0.2564, 0.6384], ["O", "1a", 0.539, 0.3233, 0.1411], ["O", "1a", 0.5556, 0.8951, 0.713], ["O", "1a", 0.5718, 0.7373, 0.4076], ["O", "1a", 0.6335, 0.4836, 0.2583], ["O", "1a", 0.6507, 0.8239, 0.0436], ["O", "1a", 0.708, 0.5503, 0.8985], ["O", "1a", 0.7399, 0.4051, 0.5723], ["O", "1a", 0.7438, 0.9656, 0.1873], ["O", "1a", 0.8304, 0.0399, 0.6489], ["O", "1a", 0.8942, 0.2509, 0.0999], ["O", "1a", 0.8978, 0.7065, 0.5557], ["O", "1a", 0.9697, 0.1852, 0.7428]], "relaxed_in": "r²SCAN+U (U = 1.7 eV on Mn, 1 eV on Cr and 1 eV on V)", "starting_structure": "a calculated one from the Materials Project"}, "values": {"sites": {"Mn": {"Vzz_1e21_V_per_m2": 4.68, "asymmetry": 0.06, "isotope": "55Mn", "quadrupole_coupling_size_MHz": 37.3, "highest_NQR_line_MHz": 11.2}, "Cr1": {"Vzz_1e21_V_per_m2": -0.79, "asymmetry": 0.4, "isotope": "53Cr", "quadrupole_coupling_size_MHz": 2.88, "highest_NQR_line_MHz": 1.48}, "Cr2": {"Vzz_1e21_V_per_m2": -1.43, "asymmetry": 0.05, "isotope": "53Cr", "quadrupole_coupling_size_MHz": 5.2, "highest_NQR_line_MHz": 2.6}, "V1": {"Vzz_1e21_V_per_m2": -7.0, "asymmetry": 0.96, "Vzz_axis": "at 76° to its shortest bond (to O)", "isotope": "51V", "quadrupole_coupling_size_MHz": 8.81, "highest_NQR_line_MHz": 1.7}, "V2": {"Vzz_1e21_V_per_m2": -9.42, "asymmetry": 0.27, "Vzz_axis": "at 65° to its shortest bond (to O)", "isotope": "51V", "quadrupole_coupling_size_MHz": 11.8, "highest_NQR_line_MHz": 2.52}, "V3": {"Vzz_1e21_V_per_m2": -7.06, "asymmetry": 0.91, "Vzz_axis": "at 75° to its shortest bond (to O)", "isotope": "51V", "quadrupole_coupling_size_MHz": 8.88, "highest_NQR_line_MHz": 1.73}, "P1": {"Vzz_1e21_V_per_m2": -2.92, "asymmetry": 0.48}, "P2": {"Vzz_1e21_V_per_m2": -3.66, "asymmetry": 0.84}, "P3": {"Vzz_1e21_V_per_m2": -3.47, "asymmetry": 0.32}, "P4": {"Vzz_1e21_V_per_m2": -3.66, "asymmetry": 0.78}, "P5": {"Vzz_1e21_V_per_m2": -2.77, "asymmetry": 0.55}, "P6": {"Vzz_1e21_V_per_m2": -3.87, "asymmetry": 0.86}, "O1": {"Vzz_1e21_V_per_m2": 10.0, "asymmetry": 0.22, "isotope": "17O", "quadrupole_coupling_size_MHz": 6.21, "highest_NQR_line_MHz": 1.85}, "O2": {"Vzz_1e21_V_per_m2": 10.1, "asymmetry": 0.69, "isotope": "17O", "quadrupole_coupling_size_MHz": 6.26, "highest_NQR_line_MHz": 1.74}, "O3": {"Vzz_1e21_V_per_m2": 11.3, "asymmetry": 0.39, "isotope": "17O", "quadrupole_coupling_size_MHz": 7.0, "highest_NQR_line_MHz": 2.04}, "O4": {"Vzz_1e21_V_per_m2": 10.0, "asymmetry": 0.11, "isotope": "17O", "quadrupole_coupling_size_MHz": 6.21, "highest_NQR_line_MHz": 1.86}, "O5": {"Vzz_1e21_V_per_m2": 8.81, "asymmetry": 0.21, "isotope": "17O", "quadrupole_coupling_size_MHz": 5.45, "highest_NQR_line_MHz": 1.62}, "O6": {"Vzz_1e21_V_per_m2": 10.5, "asymmetry": 0.71, "isotope": "17O", "quadrupole_coupling_size_MHz": 6.52, "highest_NQR_line_MHz": 1.81}, "O7": {"Vzz_1e21_V_per_m2": 11.3, "asymmetry": 0.42, "isotope": "17O", "quadrupole_coupling_size_MHz": 7.02, "highest_NQR_line_MHz": 2.04}, "O8": {"Vzz_1e21_V_per_m2": 10.0, "asymmetry": 0.32, "isotope": "17O", "quadrupole_coupling_size_MHz": 6.21, "highest_NQR_line_MHz": 1.83}, "O9": {"Vzz_1e21_V_per_m2": 10.2, "asymmetry": 0.2, "isotope": "17O", "quadrupole_coupling_size_MHz": 6.3, "highest_NQR_line_MHz": 1.87}, "O10": {"Vzz_1e21_V_per_m2": 10.4, "asymmetry": 0.69, "isotope": "17O", "quadrupole_coupling_size_MHz": 6.43, "highest_NQR_line_MHz": 1.79}, "O11": {"Vzz_1e21_V_per_m2": 9.76, "asymmetry": 0.91, "isotope": "17O", "quadrupole_coupling_size_MHz": 6.04, "highest_NQR_line_MHz": 1.62}, "O12": {"Vzz_1e21_V_per_m2": 10.0, "asymmetry": 0.3, "isotope": "17O", "quadrupole_coupling_size_MHz": 6.19, "highest_NQR_line_MHz": 1.82}, "O13": {"Vzz_1e21_V_per_m2": 10.0, "asymmetry": 0.11, "isotope": "17O", "quadrupole_coupling_size_MHz": 6.2, "highest_NQR_line_MHz": 1.85}, "O14": {"Vzz_1e21_V_per_m2": 10.4, "asymmetry": 0.73, "isotope": "17O", "quadrupole_coupling_size_MHz": 6.45, "highest_NQR_line_MHz": 1.78}, "O15": {"Vzz_1e21_V_per_m2": 9.76, "asymmetry": 0.9, "isotope": "17O", "quadrupole_coupling_size_MHz": 6.04, "highest_NQR_line_MHz": 1.62}, "O16": {"Vzz_1e21_V_per_m2": 10.2, "asymmetry": 0.32, "isotope": "17O", "quadrupole_coupling_size_MHz": 6.3, "highest_NQR_line_MHz": 1.85}, "O17": {"Vzz_1e21_V_per_m2": 10.0, "asymmetry": 0.13, "isotope": "17O", "quadrupole_coupling_size_MHz": 6.19, "highest_NQR_line_MHz": 1.85}, "O18": {"Vzz_1e21_V_per_m2": 10.9, "asymmetry": 0.74, "isotope": "17O", "quadrupole_coupling_size_MHz": 6.72, "highest_NQR_line_MHz": 1.85}, "O19": {"Vzz_1e21_V_per_m2": 9.7, "asymmetry": 0.93, "isotope": "17O", "quadrupole_coupling_size_MHz": 6.01, "highest_NQR_line_MHz": 1.61}, "O20": {"Vzz_1e21_V_per_m2": 8.69, "asymmetry": 0.21, "isotope": "17O", "quadrupole_coupling_size_MHz": 5.38, "highest_NQR_line_MHz": 1.6}, "O21": {"Vzz_1e21_V_per_m2": 10.2, "asymmetry": 0.14, "isotope": "17O", "quadrupole_coupling_size_MHz": 6.29, "highest_NQR_line_MHz": 1.88}, "O22": {"Vzz_1e21_V_per_m2": 11.4, "asymmetry": 0.42, "isotope": "17O", "quadrupole_coupling_size_MHz": 7.03, "highest_NQR_line_MHz": 2.04}, "O23": {"Vzz_1e21_V_per_m2": 10.7, "asymmetry": 0.74, "isotope": "17O", "quadrupole_coupling_size_MHz": 6.6, "highest_NQR_line_MHz": 1.82}, "O24": {"Vzz_1e21_V_per_m2": 8.69, "asymmetry": 0.23, "isotope": "17O", "quadrupole_coupling_size_MHz": 5.38, "highest_NQR_line_MHz": 1.6}}}, "ground_state": {"method": "r²SCAN+U", "program": "dft", "energy_above_hull_meV_per_atom": 72, "magnetic_order": "antiferromagnetic", "kind_of_order_is_decided_in_this_method": false}, "notes_on_the_results": {"notes": ["By Löwdin's projections, V1's d orbitals hold 3.18 electrons, and dxy + dx²−y² − (dxz + dyz)/2 − dz² is −0.54, with z along the axis of Vzz; V2's d orbitals hold 3.10 electrons, and dxy + dx²−y² − (dxz + dyz)/2 − dz² is −0.60, with z along the axis of Vzz; V3's d orbitals hold 3.18 electrons, and dxy + dx²−y² − (dxz + dyz)/2 − dz² is −0.53, with z along the axis of Vzz. These counts move charge from anions to cations, so they compare only between sites with like neighbours, and to about 0.03 electron. A positive imbalance makes Vzz more positive, but uneven p orbitals, which aren't counted, often outweigh it.", "Where the asymmetry is near 1, Vzz's sign and axis say little.", "The remaining notes are on the crystal's structure and ground state.", "The crystal's structure is within 0.1 Å of space group R3.", "The crystal's relaxation began in space group R3 with 36 atoms in the primitive cell, and didn't keep that symmetry.", "The magnetic order is undecided, since the lowest states are too close to rank with confidence.", "The electrons with a U may settle in several states, and this is the lowest that a search found in this cell."]}, "run_times": {"this_property": ["r²SCAN+U single point with electric field gradients (72 atoms, 72 k-points, spin-polarised): 19 min on 16 vCPUs (AMD EPYC).", "r²SCAN+U single point (72 atoms, 72 k-points, spin-polarised): 27 min on 16 vCPUs (AMD EPYC).", "Together these used 12 vCPU-hours."]}}